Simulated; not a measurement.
{"formula": "Tb6Mn23", "space_group": "Fm-3m", "property": "Bader charges", "method": {"name": "r²SCAN, with Bader's analysis of the density", "program": "our DFT code", "known_error": "In our tests on ten compounds of lanthanides with 4f in the core, our DFT code's charge on the lanthanide was 0.03 to 0.08 e higher than VASP's, and no other element's differed by more."}, "notes": ["Sites are numbered by element in the order of the structure's list, and are given only where an element's atoms differ by 0.05 e or more.", "A Bader charge is not an oxidation state: in a salt it's usually smaller, and in an alloy it also counts how the atoms share the space.", "Our own script averages the atoms' charges, and gives any maximum of the density on a bond between two like atoms of a non-metal or metalloid to those atoms.", "Electrons between the atoms, as in an electride, count as an atom's unless the density has a maximum there.", "The remaining notes are on the crystal's structure and ground state.", "Tb is calculated as trivalent, with its 4f electrons held in the core, so their moment and levels are left out. Its PAW file is pslibrary's, regenerated with an added f projector that was set by agreement with VASP.", "r²SCAN can give a metal moments that are too large, or that the real one lacks, and can choose the wrong order.", "r²SCAN's large moments on Mn made several metals' volumes over 5% too large in our tests."], "structure": {"cell": {"a": 12.759}, "sites": [["Tb", "24e", 0.2958, 0, 0], ["Mn", "4a", 0, 0, 0], ["Mn", "24d", 0, 0.25, 0.25], ["Mn", "32f", 0.1199, 0.1199, 0.1199], ["Mn", "32f", 0.322, 0.322, 0.322]], "relaxed_in": "r²SCAN", "starting_structure": "a calculated one from the Materials Project"}, "values": {"mean_charges_e": {"Tb": 1.23, "Mn": -0.31}, "charges_of_unlike_sites_e": {"Mn1": -0.48, "Mn2": -0.49, "Mn3": -0.1, "Mn4": -0.37}, "mean_basin_volumes_Å3": {"Tb": 20.3, "Mn": 17.2}, "electrons_outside_the_atoms_per_formula_unit": 0.19}, "ground_state": {"method": "r²SCAN", "program": "our DFT code", "energy_above_hull_meV_per_atom": 0, "magnetic_order_without_4f_moments": "ferrimagnetic"}, "notes_on_the_results": {"notes": ["The density has maxima away from the nuclei, whose 0.19 electrons per formula unit belong to no atom."]}, "run_times": {"this_property": ["Our DFT code, r²SCAN single point with Bader charges (29 atoms, 6×6×6 k-mesh, spin-polarised): 82 s on 16 vCPUs (AMD EPYC)."]}}